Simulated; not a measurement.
{"formula": "Fe9ZnGe2", "space_group": "I4/mmm", "property": "plasma frequency and Fermi velocity", "method": {"name": "r²SCAN", "program": "The DFT code and BoltzTraP2 26.3.1", "known_error": "In our tests on 28 metals, its plasma frequencies missed the measured ones by 13% in the median and were mostly too high, most of all in the magnets Fe and FeSn, at 1.7 and 2.6 times the measured."}, "notes": ["BoltzTraP2 interpolated the bands from 2299 irreducible k-points. The sums over the Fermi surface are at 300 K, without spin–orbit coupling. The plasma frequency is Drude's, unscreened. All electrons are taken to have one mean free path λ, which isn't calculated. Correlations that make electrons heavier are left out.", "These are the figures of the magnetic order that is given, and can change much with that order.", "The remaining notes are on the crystal's structure and ground state.", "r²SCAN puts the magnetic metals Cr, Fe and Co too low in energy beside many of their compounds, so one that has been made can seem unstable, most of all where that element is among its competing phases.", "r²SCAN can give a metal moments that are too large, or that the real one lacks, and can choose the wrong order."], "structure": {"cell": {"a": 3.796, "c": 20.159}, "sites": [["Fe", "2a", 0, 0, 0], ["Fe", "4d", 0, 0.5, 0.25], ["Fe", "4e", 0, 0, 0.3326], ["Fe", "8g", 0, 0.5, 0.0832], ["Zn", "2b", 0, 0, 0.5], ["Ge", "4e", 0, 0, 0.1667]], "relaxed_in": "r²SCAN", "starting_structure": "a calculated one, made by putting other elements into a structure from the Materials Project or the Crystallography Open Database and relaxing it with the learned potential PET-OMat"}, "values": {"plasma_frequency_eV": 5.19, "rms_fermi_velocity_1e5_m_per_s": 5.09, "resistivity_times_mean_free_path_1e-16_ohm_m2": 11.3, "lowest_plasma_frequency_eV": 4.92, "highest_plasma_frequency_eV": 5.33, "resistivity_times_mean_free_path_along_best_axis_1e-16_ohm_m2": 10.1, "resistivity_times_mean_free_path_along_worst_axis_1e-16_ohm_m2": 14.5, "spin_polarisation_of_current_percent": 71}, "ground_state": {"method": "r²SCAN", "program": "dft", "energy_above_hull_meV_per_atom": 51, "magnetic_order": "ferromagnetic"}, "notes_on_the_results": {"notes": ["The plasma frequency is 5.33 eV in the ab plane and 4.92 along c, with a root mean square of 5.19.", "The resistivity times λ is 10.1 × 10⁻¹⁶ Ω m² in the ab plane and 14.5 along c, with a harmonic mean of 11.3.", "The mean plasma frequency is 4.80 eV for the majority spin and 1.99 eV for the minority spin, which add in squares. In these sums the two spins have 0.18 and 0.30 states per eV and atom, with root-mean-square velocities of 7.75 and 2.46 × 10⁵ m/s. With one relaxation time, the current's spin polarisation is 71%, in favour of the majority spin."]}, "run_times": {"this_property": ["r²SCAN single point with band energies, 17 runs (12 atoms, 675 k-points, spin-polarised): from 17 s (bands at 65 k-points) to 49 s (bands at 320 k-points) on 16 vCPUs (AMD EPYC), summing to 8.7 min.", "BoltzTraP2, band interpolation and Boltzmann transport, 5 runs (12 atoms, 14 bands): from 26 s (65 irreducible k-points) to 52 s (2,299 irreducible k-points) on 4 vCPUs, summing to 2.7 min.", "Together these used 2.5 vCPU-hours."]}}